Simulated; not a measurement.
{"material": "Ta₂AlC on SiGe(001)", "family": "metallic compounds on silicon and germanium", "design": {"semiconductor": "SiGe", "face": "(001)", "contact": "Ta2AlC"}, "name": "Ta₂AlC on SiGe(001)", "semiconductor": "SiGe", "semiconductor_face": "(001)", "contact": "Ta2AlC", "contact_structure": "MAX phase", "contact_space_group": "P6_3/mmc", "spin": "none, so any magnetic order is left out", "terminating_element": null, "segregated_element": null, "method": "Periodic cells of alternating semiconductor and contact, each with two interfaces and its own orientation of the contact, which takes the strain. The learned potential PET-MAD chose each cell's endings and arrangement. Our DFT code then relaxed all but the semiconductor's middle in r²SCAN (PAW, 480 eV). A barrier joins r²SCAN's Fermi level to the bulk's HSE06 band edges through the electrostatic potential in that middle, with spin–orbit coupling in the valence edge. It and the interface energy are means of the cell's two interfaces. The interface energy is against the bulk semiconductor and the strained contact, whose strain energy is the learned potential's, at the chemical potentials given, and against the pure element for any added atoms. A relaxation has settled once its forces are under 0.12 eV/Å and the next step promises under 0.03 eV, or once they are under 0.35 eV/Å and two steps have gained under 0.03 eV.", "check_against_measurements": {"summary": "This method failed its comparison with measurements on such contacts. Against published barriers of 12 compound contacts on Si and Ge, half of them sputtered nitrides and most with one reading, it was 0.30 eV off (root mean square). The difference between two contacts was 0.36 eV off, which is worse than the 0.26 eV of predicting none, and had the right sign in only 7 of 18 pairs that differ by 0.2 eV or more. Three of the nitrides, including the worst miss, had an amorphous layer at the interface, which the calculation lacks, but it fails without them too. SiGe and interface energies are unchecked. So these values are this method's, and aren't known to be a real contact's.", "properties": {}}, "notes": ["with one cell, the barrier is that of the arrangement found, and another search could give a different one", "every interface is clean and at 0 K; the search lets the outer 3 to 4 Å of each crystal mix, which for a reactive metal can take up most or all of the contact, as that may be only 11 Å thick", "the search is short and can miss the lowest arrangement, and the barriers have no image lowering or band bending", "the k-mesh is shifted to leave out the zone's centre, so states at a band's very edge aren't sampled; a negative barrier means that the Fermi level lies in the band, and its size is rough", "VASP supplied the band edges' small steps from the k-mesh to the true extrema, and the spin–orbit shift", "SiGe is an ordered crystal, which stands for the alloy with equal parts"], "electron_barrier_eV": 0.56, "hole_barrier_eV": 0.48, "hse06_band_gap_eV": 1.03, "interface_energy_J_per_m2": 0.78, "values_are": "means over the cells", "cells_without_a_result": 0, "barrier_standard_error_eV": 0.14, "barrier_standard_error_is": "from the 0.14 eV by which such a contact's cells usually scatter", "chemical_potentials_against_the_elements_eV": {"Si": 0.01, "Ge": 0.01, "Ta": -0.41, "Al": -0.83, "C": -0.83}, "cells": [{"contact_face": "(0001)", "contact_strains_percent": [4.1, 0.1], "area_angstrom2": 76.9, "formula": "C36Al27Ge44Si43Ta73", "electron_barrier_eV": 0.56, "hole_barrier_eV": 0.48, "interface_energy_J_per_m2": 0.78, "k_mesh": [6, 2, 1], "largest_force_eV_per_angstrom": 0.091, "relaxation_settled": true, "thickest_mixed_layer_angstrom": 0.6, "contact_atoms": 136, "contact_atoms_over_3.6_angstrom_from_the_semiconductors": 111, "structure_from_the_learned_potential": {"lattice_angstrom": [[3.921, 3.921, 0.0], [-11.762, 7.841, 0.0], [-1.713, -1.858, 49.166]], "species": ["Ta", "Ta", "Ta", "Ta", "Ta", "Ta", "Ta", "Ta", "Ta", "C", "C", "C", "C", "C", "C", "C", "C", "C", "Ta", "Ta", "Ta", "Ta", "Ta", "Ta", "Ta", "Ta", "Ta", "Si", "Si", "Si", "Ge", "Ge", "Ge", "Ge", "Ge", "Ta", "Si", "Si", "Si", "Si", "Si", "Ge", "Ge", "Ge", "Ge", "Ge", "Si", "Si", "Si", "Si", "Si", "Ge", "Ge", "Ge", "Ge", "Ge", "Si", "Si", "Si", "Si", "Si", "Ge", "Ge", "Ge", "Ge", "Ge", "Si", "Si", "Si", "Si", "Si", "Ge", "Ge", "Ge", "Ge", "Ge", "Si", "Si", "Si", "Si", "Si", "Ge", "Ge", "Ge", "Ge", "Ge", "Si", "Si", "Si", "Si", "Si", "Ge", "Ge", "Ge", "Ge", "Ge", "Si", "Si", "Si", "Si", "Si", "Ge", "Ge", "Ge", "Ge", "Ge", "Si", "Ge", "Ge", "Si", "Ge", "Ge", "Si", "Si", "Si", "Ta", "Ta", "Ta", "Ta", "Ta", "Ta", "Ta", "Ta", "Ta", "C", "C", "C", "C", "C", "C", "C", "C", "C", "Ta", "Ta", "Ta", "Ta", "Ta", "Ta", "Ta", "Ta", "Ta", "Al", "Al", "Al", "Al", "Al", "Al", "Al", "Al", "Al", "Ta", "Ta", "Ta", "Ta", "Ta", "Ta", "Ta", "Ta", "Ta", "C", "C", "C", "C", "C", "C", "C", "C", "C", "Ta", "Ta", "Ta", "Ta", "Ta", "Ta", "Ta", "Ta", "Ta", "Al", "Al", "Al", "Al", "Al", "Al", "Al", "Al", "Al", "Ta", "Ta", "Ta", "Ta", "Ta", "Ta", "Ta", "Ta", "Ta", "C", "C", "C", "C", "C", "C", "C", "C", "C", "Ta", "Ta", "Ta", "Ta", "Ta", "Ta", "Ta", "Ta", "Ta", "Al", "Al", "Al", "Al", "Al", "Al", "Al", "Al", "Al"], "cartesian_positions_angstrom": [[-9.751, 7.18, -15.378], [-8.872, 10.244, -15.372], [-0.188, 1.527, -15.356], [0.704, 4.586, -15.337], [-6.682, 8.038, -15.358], [-2.347, 3.712, -15.321], [-7.532, 4.988, -15.332], [-1.445, 6.778, -15.308], [-4.5, 5.881, -15.318], [-10.193, 8.918, -14.183], [-7.143, 9.806, -14.162], [-7.972, 6.745, -14.155], [2.45, 4.162, -14.133], [-2.764, 5.487, -14.096], [-0.598, 3.245, -14.113], [-3.608, 2.431, -14.082], [-4.915, 7.606, -14.102], [-5.788, 4.598, -14.066], [-1.014, 4.995, -12.931], [-5.382, 9.372, -12.975], [1.199, 2.823, -12.945], [-8.468, 8.468, -12.947], [-11.499, 7.648, -12.9], [-6.254, 6.364, -12.868], [-3.17, 7.247, -12.822], [-4.019, 4.195, -12.815], [-1.909, 1.973, -12.837], [-9.894, 7.101, -11.025], [-8.579, 10.103, -10.949], [0.427, 4.222, -10.88], [-6.845, 8.184, -10.872], [-0.82, 6.623, -10.734], [-3.734, 8.957, -10.688], [-4.151, 5.969, -10.629], [0.043, 1.658, -10.622], [-2.184, 3.965, -10.47], [-2.116, 1.594, -9.479], [-5.694, 9.62, -9.184], [-5.984, 5.893, -9.103], [1.921, 1.882, -9.012], [-2.269, 6.038, -8.935], [-1.956, 3.886, -7.738], [1.954, 3.892, -7.661], [-9.743, 7.721, -7.65], [-5.879, 7.794, -7.592], [-5.9, 4.029, -7.552], [0.024, -0.006, -6.28], [-3.936, 7.847, -6.202], [-7.841, 7.844, -6.225], [-0.019, 3.926, -6.287], [-3.876, 3.913, -6.268], [0.0, 1.96, -4.852], [-7.841, 5.881, -4.852], [-7.841, 9.802, -4.852], [0.0, 5.881, -4.852], [-3.921, 5.881, -4.852], [-5.881, 9.802, -3.465], [-1.96, 5.881, -3.465], [-5.881, 5.881, -3.465], [1.96, 1.96, -3.465], [-1.96, 1.96, -3.465], [-9.802, 7.841, -2.079], [-5.881, 3.921, -2.079], [-5.881, 7.841, -2.079], [1.96, 3.921, -2.079], [-1.96, 3.921, -2.079], [-3.921, 7.841, -0.693], [0.0, 3.921, -0.693], [-3.921, 3.921, -0.693], [-7.841, 7.841, -0.693], [0.0, 0.0, -0.693], [-7.841, 5.881, 0.693], [0.0, 5.881, 0.693], [-3.921, 5.881, 0.693], [-7.841, 9.802, 0.693], [0.0, 1.96, 0.693], [-1.96, 5.881, 2.079], [1.96, 1.96, 2.079], [-1.96, 1.96, 2.079], [-5.881, 5.881, 2.079], [-5.881, 9.802, 2.079], [-5.881, 3.921, 3.465], [1.96, 3.921, 3.465], [-1.96, 3.921, 3.465], [-5.881, 7.841, 3.465], [-9.802, 7.841, 3.465], [0.0, 3.921, 4.852], [-7.841, 7.841, 4.852], [0.0, 0.0, 4.852], [-3.921, 3.921, 4.852], [-3.921, 7.841, 4.852], [-0.013, 5.893, 6.255], [-7.802, 9.801, 6.264], [-0.013, 1.94, 6.299], [-3.943, 5.836, 6.209], [-7.844, 5.928, 6.214], [-2.01, 5.911, 7.61], [-5.896, 5.866, 7.617], [-9.754, 9.708, 7.662], [-5.82, 9.826, 7.676], [-2.021, 1.961, 7.721], [-5.176, 7.81, 8.819], [-2.657, 7.855, 8.865], [1.732, 3.825, 8.971], [-2.052, 4.009, 9.054], [-9.317, 7.818, 9.17], [-0.156, 3.802, 10.495], [-7.724, 9.326, 10.97], [-3.378, 4.692, 11.057], [-5.561, 8.089, 11.131], [-10.704, 8.233, 11.15], [-0.139, 6.082, 11.149], [-2.046, 7.851, 11.175], [-8.399, 6.383, 11.22], [2.466, 3.616, 11.223], [0.365, 4.077, 13.086], [-7.123, 7.538, 13.153], [-3.994, 8.421, 13.154], [-4.909, 5.348, 13.165], [-9.281, 9.674, 13.174], [-1.908, 6.17, 13.177], [-0.518, 0.988, 13.22], [-6.212, 10.521, 13.224], [-2.716, 3.161, 13.24], [-4.474, 3.596, 14.381], [-3.619, 6.654, 14.403], [-6.641, 5.78, 14.407], [0.762, 2.317, 14.408], [-1.397, 4.469, 14.404], [-7.97, 11.005, 14.421], [-8.845, 7.936, 14.427], [1.628, 5.326, 14.427], [-5.764, 8.807, 14.438], [-2.293, 7.937, 15.626], [-5.349, 7.08, 15.629], [-0.135, 5.765, 15.627], [-0.972, 2.741, 15.63], [-7.542, 9.246, 15.637], [-3.178, 4.908, 15.636], [2.046, 3.594, 15.64], [-8.38, 6.195, 15.644], [-10.577, 8.39, 15.652], [-6.241, 10.539, 17.851], [-7.101, 7.496, 17.855], [-0.58, 0.971, 17.852], [-9.288, 9.675, 17.857], [-2.751, 3.144, 17.848], [0.294, 4.018, 17.854], [-4.929, 5.311, 17.85], [-1.888, 6.185, 17.852], [-4.052, 8.359, 17.852], [-7.531, 9.251, 20.069], [-8.403, 6.201, 20.065], [2.052, 3.59, 20.067], [-10.582, 8.38, 20.066], [-0.126, 5.769, 20.068], [-0.997, 2.719, 20.068], [-2.303, 7.944, 20.069], [-3.175, 4.894, 20.069], [-5.352, 7.072, 20.067], [-7.959, 11.0, 21.287], [-8.831, 7.95, 21.286], [1.625, 5.338, 21.287], [0.754, 2.288, 21.286], [-4.473, 3.595, 21.29], [-1.423, 4.468, 21.289], [-6.652, 5.773, 21.287], [-3.602, 6.644, 21.289], [-5.78, 8.822, 21.286], [-6.212, 10.57, 22.512], [-7.083, 7.521, 22.512], [-0.548, 0.987, 22.512], [-9.261, 9.698, 22.512], [-2.726, 3.165, 22.513], [0.324, 4.036, 22.512], [-4.905, 5.344, 22.513], [-1.855, 6.215, 22.513], [-4.034, 8.393, 22.512], [-7.51, 9.275, 24.732], [-8.382, 6.227, 24.732], [2.075, 3.61, 24.732], [-10.559, 8.403, 24.732], [-0.102, 5.79, 24.731], [-0.973, 2.739, 24.731], [-2.283, 7.97, 24.731], [-3.153, 4.92, 24.73], [-5.333, 7.099, 24.731], [-6.213, 10.572, 26.951], [-7.084, 7.524, 26.949], [-0.549, 0.988, 26.949], [-9.262, 9.7, 26.951], [-2.726, 3.168, 26.945], [0.323, 4.038, 26.947], [-4.904, 5.346, 26.945], [-1.854, 6.218, 26.944], [-4.034, 8.396, 26.946], [-7.962, 10.998, 28.172], [-8.832, 7.949, 28.172], [1.623, 5.339, 28.166], [0.75, 2.288, 28.169], [-4.472, 3.597, 28.164], [-1.424, 4.468, 28.165], [-6.651, 5.772, 28.166], [-3.6, 6.645, 28.165], [-5.782, 8.82, 28.17], [-7.529, 9.25, 29.398], [-8.398, 6.2, 29.393], [2.049, 3.592, 29.392], [-10.583, 8.382, 29.396], [-0.125, 5.772, 29.39], [-1.0, 2.722, 29.391], [-2.299, 7.946, 29.39], [-3.172, 4.899, 29.39], [-5.348, 7.071, 29.389], [-6.23, 10.54, 31.602], [-7.087, 7.469, 31.605], [-0.6, 0.977, 31.607], [-9.299, 9.682, 31.6], [-2.763, 3.152, 31.616], [0.271, 4.022, 31.61], [-4.918, 5.308, 31.618], [-1.883, 6.192, 31.614], [-4.047, 8.344, 31.611]]}, "structure_relaxed_in_r2scan": {"lattice_angstrom": [[3.921, 3.921, 0.0], [-11.762, 7.841, 0.0], [-1.707, -1.848, 49.095]], "species": ["Ta", "Ta", "Ta", "Ta", "Ta", "Ta", "Ta", "Ta", "Ta", "C", "C", "C", "C", "C", "C", "C", "C", "C", "Ta", "Ta", "Ta", "Ta", "Ta", "Ta", "Ta", "Ta", "Ta", "Si", "Si", "Si", "Ge", "Ge", "Ge", "Ge", "Ge", "Ta", "Si", "Si", "Si", "Si", "Si", "Ge", "Ge", "Ge", "Ge", "Ge", "Si", "Si", "Si", "Si", "Si", "Ge", "Ge", "Ge", "Ge", "Ge", "Si", "Si", "Si", "Si", "Si", "Ge", "Ge", "Ge", "Ge", "Ge", "Si", "Si", "Si", "Si", "Si", "Ge", "Ge", "Ge", "Ge", "Ge", "Si", "Si", "Si", "Si", "Si", "Ge", "Ge", "Ge", "Ge", "Ge", "Si", "Si", "Si", "Si", "Si", "Ge", "Ge", "Ge", "Ge", "Ge", "Si", "Si", "Si", "Si", "Si", "Ge", "Ge", "Ge", "Ge", "Ge", "Si", "Ge", "Ge", "Si", "Ge", "Ge", "Si", "Si", "Si", "Ta", "Ta", "Ta", "Ta", "Ta", "Ta", "Ta", "Ta", "Ta", "C", "C", "C", "C", "C", "C", "C", "C", "C", "Ta", "Ta", "Ta", "Ta", "Ta", "Ta", "Ta", "Ta", "Ta", "Al", "Al", "Al", "Al", "Al", "Al", "Al", "Al", "Al", "Ta", "Ta", "Ta", "Ta", "Ta", "Ta", "Ta", "Ta", "Ta", "C", "C", "C", "C", "C", "C", "C", "C", "C", "Ta", "Ta", "Ta", "Ta", "Ta", "Ta", "Ta", "Ta", "Ta", "Al", "Al", "Al", "Al", "Al", "Al", "Al", "Al", "Al", "Ta", "Ta", "Ta", "Ta", "Ta", "Ta", "Ta", "Ta", "Ta", "C", "C", "C", "C", "C", "C", "C", "C", "C", "Ta", "Ta", "Ta", "Ta", "Ta", "Ta", "Ta", "Ta", "Ta", "Al", "Al", "Al", "Al", "Al", "Al", "Al", "Al", "Al"], "cartesian_positions_angstrom": [[-9.745, 7.169, -15.362], [-8.885, 10.232, -15.345], [-0.194, 1.507, -15.331], [0.691, 4.565, -15.321], [-6.684, 8.026, -15.327], [-2.354, 3.712, -15.303], [-7.548, 4.983, -15.309], [-1.452, 6.763, -15.285], [-4.514, 5.867, -15.296], [-10.201, 8.888, -14.146], [-7.141, 9.796, -14.143], [-7.986, 6.738, -14.122], [2.445, 4.131, -14.105], [-2.768, 5.479, -14.065], [-0.613, 3.235, -14.094], [-3.621, 2.422, -14.07], [-4.928, 7.59, -14.073], [-5.802, 4.589, -14.046], [-1.0, 4.99, -12.898], [-5.388, 9.36, -12.959], [1.184, 2.808, -12.926], [-8.475, 8.468, -12.935], [-11.501, 7.604, -12.876], [-6.264, 6.332, -12.842], [-3.178, 7.228, -12.834], [-4.025, 4.198, -12.809], [-1.935, 1.962, -12.865], [-9.814, 7.107, -11.018], [-8.747, 10.132, -10.976], [0.47, 4.153, -10.857], [-6.831, 8.263, -10.866], [-0.626, 6.558, -10.705], [-3.812, 8.901, -10.673], [-4.058, 5.948, -10.625], [0.033, 1.61, -10.626], [-2.122, 3.976, -10.431], [-2.154, 1.601, -9.463], [-5.682, 9.745, -9.086], [-5.984, 5.975, -9.242], [1.87, 1.878, -8.974], [-2.134, 6.014, -8.881], [-1.941, 3.89, -7.692], [1.953, 3.911, -7.647], [-9.738, 7.752, -7.584], [-5.894, 7.821, -7.627], [-5.915, 4.091, -7.619], [0.015, -0.004, -6.25], [-3.937, 7.84, -6.224], [-7.821, 7.844, -6.202], [-0.011, 3.928, -6.26], [-3.898, 3.923, -6.278], [0.0, 1.96, -4.852], [-7.841, 5.881, -4.852], [-7.841, 9.802, -4.852], [0.0, 5.881, -4.852], [-3.921, 5.881, -4.852], [-5.881, 9.802, -3.465], [-1.96, 5.881, -3.465], [-5.881, 5.881, -3.465], [1.96, 1.96, -3.465], [-1.96, 1.96, -3.465], [-9.802, 7.841, -2.079], [-5.881, 3.921, -2.079], [-5.881, 7.841, -2.079], [1.96, 3.921, -2.079], [-1.96, 3.921, -2.079], [-3.921, 7.841, -0.693], [0.0, 3.921, -0.693], [-3.921, 3.921, -0.693], [-7.841, 7.841, -0.693], [0.0, 0.0, -0.693], [-7.841, 5.881, 0.693], [0.0, 5.881, 0.693], [-3.921, 5.881, 0.693], [-7.841, 9.802, 0.693], [0.0, 1.96, 0.693], [-1.96, 5.881, 2.079], [1.96, 1.96, 2.079], [-1.96, 1.96, 2.079], [-5.881, 5.881, 2.079], [-5.881, 9.802, 2.079], [-5.881, 3.921, 3.465], [1.96, 3.921, 3.465], [-1.96, 3.921, 3.465], [-5.881, 7.841, 3.465], [-9.802, 7.841, 3.465], [0.0, 3.921, 4.852], [-7.841, 7.841, 4.852], [0.0, 0.0, 4.852], [-3.921, 3.921, 4.852], [-3.921, 7.841, 4.852], [-0.01, 5.888, 6.251], [-7.81, 9.799, 6.261], [-0.017, 1.952, 6.288], [-3.928, 5.84, 6.204], [-7.843, 5.929, 6.221], [-1.997, 5.897, 7.612], [-5.878, 5.858, 7.599], [-9.769, 9.72, 7.652], [-5.836, 9.811, 7.679], [-2.02, 1.966, 7.713], [-5.162, 7.794, 8.81], [-2.627, 7.851, 8.866], [1.744, 3.836, 8.96], [-2.093, 4.002, 9.066], [-9.425, 7.82, 9.138], [-0.159, 3.881, 10.442], [-7.708, 9.298, 11.004], [-3.358, 4.785, 11.102], [-5.525, 8.086, 11.116], [-10.696, 8.264, 11.198], [-0.102, 6.122, 11.168], [-2.115, 7.897, 11.206], [-8.397, 6.37, 11.217], [2.402, 3.646, 11.232], [0.336, 4.038, 13.081], [-7.112, 7.538, 13.16], [-3.981, 8.406, 13.174], [-4.923, 5.329, 13.211], [-9.268, 9.676, 13.172], [-1.917, 6.149, 13.16], [-0.542, 0.979, 13.245], [-6.194, 10.525, 13.269], [-2.705, 3.15, 13.253], [-4.482, 3.583, 14.387], [-3.618, 6.639, 14.405], [-6.649, 5.775, 14.421], [0.754, 2.301, 14.409], [-1.405, 4.463, 14.413], [-7.968, 11.004, 14.434], [-8.835, 7.936, 14.439], [1.608, 5.311, 14.416], [-5.762, 8.811, 14.449], [-2.303, 7.909, 15.642], [-5.358, 7.06, 15.632], [-0.14, 5.751, 15.632], [-0.996, 2.724, 15.644], [-7.544, 9.242, 15.649], [-3.181, 4.892, 15.651], [2.039, 3.588, 15.64], [-8.378, 6.185, 15.667], [-10.575, 8.384, 15.66], [-6.248, 10.528, 17.851], [-7.105, 7.489, 17.855], [-0.588, 0.957, 17.852], [-9.288, 9.663, 17.856], [-2.765, 3.121, 17.848], [0.281, 4.005, 17.85], [-4.943, 5.297, 17.85], [-1.892, 6.174, 17.856], [-4.06, 8.336, 17.854], [-7.535, 9.244, 20.051], [-8.405, 6.195, 20.044], [2.048, 3.583, 20.048], [-10.584, 8.375, 20.048], [-0.13, 5.76, 20.052], [-1.001, 2.713, 20.048], [-2.307, 7.936, 20.053], [-3.177, 4.888, 20.049], [-5.355, 7.063, 20.051], [-7.96, 10.999, 21.279], [-8.831, 7.947, 21.279], [1.626, 5.336, 21.28], [0.753, 2.285, 21.279], [-4.473, 3.592, 21.282], [-1.426, 4.463, 21.284], [-6.653, 5.77, 21.281], [-3.603, 6.64, 21.283], [-5.779, 8.82, 21.279], [-6.205, 10.572, 22.511], [-7.078, 7.523, 22.512], [-0.542, 0.989, 22.512], [-9.254, 9.701, 22.512], [-2.72, 3.168, 22.515], [0.33, 4.038, 22.512], [-4.9, 5.345, 22.514], [-1.85, 6.217, 22.515], [-4.028, 8.396, 22.513], [-7.496, 9.285, 24.713], [-8.367, 6.237, 24.713], [2.09, 3.621, 24.712], [-10.543, 8.413, 24.713], [-0.088, 5.798, 24.712], [-0.959, 2.752, 24.714], [-2.269, 7.982, 24.712], [-3.14, 4.929, 24.712], [-5.318, 7.108, 24.712], [-6.207, 10.572, 26.912], [-7.078, 7.523, 26.912], [-0.543, 0.987, 26.911], [-9.257, 9.701, 26.915], [-2.72, 3.17, 26.908], [0.328, 4.04, 26.912], [-4.898, 5.348, 26.908], [-1.849, 6.22, 26.908], [-4.028, 8.396, 26.91], [-7.962, 10.997, 28.145], [-8.831, 7.947, 28.145], [1.624, 5.338, 28.142], [0.749, 2.286, 28.144], [-4.474, 3.595, 28.139], [-1.424, 4.468, 28.14], [-6.651, 5.77, 28.141], [-3.599, 6.646, 28.14], [-5.782, 8.818, 28.143], [-7.533, 9.242, 29.376], [-8.402, 6.191, 29.372], [2.043, 3.585, 29.375], [-10.588, 8.373, 29.373], [-0.129, 5.768, 29.374], [-1.007, 2.716, 29.373], [-2.301, 7.94, 29.375], [-3.176, 4.894, 29.369], [-5.351, 7.063, 29.375], [-6.234, 10.535, 31.559], [-7.102, 7.463, 31.563], [-0.599, 0.956, 31.563], [-9.303, 9.665, 31.559], [-2.773, 3.143, 31.572], [0.27, 4.015, 31.571], [-4.921, 5.301, 31.576], [-1.895, 6.175, 31.571], [-4.063, 8.341, 31.571]]}}], "notes_on_the_results": {"notes": ["the chemical potentials given are in the middle of the range that the two crystals allow; the search could add or remove atoms at those, as if from a reservoir, and the interface energy includes what that gained; had the two crystals been their only source, with pure elements left over, the same cells would give about 1.7 J/m², or less if those elements reacted in turn"]}, "run_times": ["structure search with the learned potential PET-MAD, 3 runs (223 to 259 atoms): 768 to 998 s each on 16 vCPUs (Intel Xeon).", "r²SCAN relaxation in our DFT code (223 atoms): 299 s on 60 vCPUs (AMD EPYC).", "r²SCAN single point in our DFT code (223 atoms): 572 s on 60 vCPUs (AMD EPYC)."]}